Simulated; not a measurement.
{"formula": "CoPt9Al2", "space_group": "P4/mmm", "property": "orbital make-up of the electronic states", "method": {"name": "r²SCAN, with Löwdin's projections of the states", "program": "our DFT code", "known_error": "In our tests on 61 crystals, our DFT code and VASP agreed within 0.05 eV on a centre and 1 point on a share nine times in ten, but another choice of orbitals often changes a share by 10 to 60% of itself, and typically moves a centre by 0.1 eV, or by 0.3 for an early metal's d and 0.7 for a metal's p."}, "notes": ["Our DFT code projects the states on free atoms' orbitals, made orthogonal by Löwdin's method, and our own script averages over energy, so counts and shares are approximate.", "A shell's centre is the mean energy of the middle 80% of its filled states, over all its element's atoms, and its marks are the means around their 10% and 90% points. Its count includes its share of the bonds, so a formally empty shell has one too.", "Energies are from the Fermi level, and states are counted down to −12 eV, or −17 for Al 3p. A shell may have gaps between its marks, so its centre is a mean and needn't be a level. Weight in a distant band can pull a mark far out, and the centre too.", "Densities of states are of both spins, and are converged to about 5%, except beside narrow peaks and in dips. Those at the Fermi level are averaged over about 0.1 eV, so beside a steep edge they take in its tail.", "The rest of the states lies in shells that aren't named, such as most elements' outer s, or in no orbital, as between the atoms. Most metals' empty p shells aren't projected on, so their neighbours' counts and shares take in part of that weight.", "These states are calculated without spin–orbit coupling, which would split Pt 5d.", "The remaining notes are on the crystal's structure and ground state.", "r²SCAN puts the magnetic metals Cr, Fe and Co too low in energy beside many of their compounds, so one that has been made can seem unstable, most of all where that element is among its competing phases.", "r²SCAN can give a metal moments that are too large, or that the real one lacks, and can choose the wrong order."], "structure": {"cell": {"a": 3.881, "c": 11.672}, "sites": [["Co", "1a", 0, 0, 0], ["Pt", "1c", 0.5, 0.5, 0], ["Pt", "2e", 0, 0.5, 0.5], ["Pt", "2h", 0.5, 0.5, 0.3334], ["Pt", "4i", 0, 0.5, 0.166], ["Al", "2g", 0, 0, 0.3324]], "relaxed_in": "r²SCAN", "starting_structure": "a calculated one from the Alexandria database"}, "values": {"filled_shells": {"Co 3d": {"electrons_per_atom": 7.5, "centre_eV": -3.06, "lower_mark_eV": -5.3, "upper_mark_eV": -0.8}, "Pt 5d": {"electrons_per_atom": 9.0, "centre_eV": -3.65, "lower_mark_eV": -6.3, "upper_mark_eV": -1.1}, "Al 3p": {"electrons_per_atom": 2.1, "centre_eV": -5.11, "lower_mark_eV": -8.1, "upper_mark_eV": -1.7}}, "states_at_the_fermi_level_per_eV_per_atom": 0.69, "mean_states_per_eV_per_atom_in_ranges_from_the_fermi_level": {"−1.5 to 0 eV": 0.85, "−0.3 to 0 eV": 0.73, "0 to 0.3 eV": 0.63, "0 to 1.5 eV": 0.43}, "shares_at_the_fermi_level_percent": {"Pt 5d": 84, "Co 3d": 5, "Al 3p": 2, "the rest": 9}, "states_at_the_fermi_level_per_eV_per_atom_of_its_element": {"Co 3d": 0.42, "Pt 5d": 0.76, "Al 3p": 0.086}}, "ground_state": {"method": "r²SCAN", "program": "our DFT code", "energy_above_hull_meV_per_atom": 18, "magnetic_order": "ferromagnetic"}, "notes_on_the_results": {"notes": ["Within 1.5 eV of the Fermi level the density of states, per eV and atom and averaged over about 0.1 eV, is highest (1.16) at −1.30 eV. Within 1.5 eV of the Fermi level it is lowest (0.14) at +1.35 eV."]}, "run_times": {"this_property": ["Our DFT code, r²SCAN single point with density of states (12 atoms, 243 k-points, 1,734-point k-mesh for the density of states, spin-polarised): 47 s on 16 vCPUs (AMD EPYC)."]}}